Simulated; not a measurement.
{"formula": "Y3Co3Si7", "space_group": "Amm2", "property": "electron–phonon coupling and superconductivity", "method": {"name": "Harmonic phonons and their coupling to the electrons by linear response in r²SCAN, without spin–orbit coupling, and then the isotropic Eliashberg equations, with an assumed μ* of 0.13, the conventional value (arXiv:cond-mat/9604124), which we take at the phonons' root mean square energy", "program": "dft", "known_error": "In our tests on 39 superconductors it gave 0.3 to 5.5 times the measured transition temperature, and typically 1.3 times, on 20 its λ was typically 1.5 times the value inferred from experiment, and a few metals that hardly superconduct, or don't, got transitions of up to 12 K."}, "notes": ["The mesh of phonons stands for a supercell 16 Å wide. The electrons' smearing of 0.4 eV, with which the phonons were calculated, can hide a weak charge-density wave. For the sums over the Fermi surface, the phonons and their coupling were interpolated onto a much denser mesh.", "Our own script gets the gap at 0 K, which is Δ and not 2Δ, from the isotropic transition by Mitrović's fit, the coherence length from that gap, and the penetration depth from λ and the plasma energy, as means over directions for a crystal without defects.", "The remaining notes are on the crystal's structure and ground state.", "r²SCAN puts the magnetic metals Cr, Fe and Co too low in energy beside many of their compounds, so one that has been made can seem unstable, most of all where that element is among its competing phases."], "values": {"electron_phonon_coupling_lambda": 0.81, "lambda_by_the_element_that_moves": {"Y": 0.19, "Co": 0.27, "Si": 0.35}, "three_lowest_branches_share_of_lambda_percent": 47, "most_strongly_coupled_share_of_the_zone_that_gives_half_of_lambda_percent": 33, "superconducting_temperature_K": 5.3, "superconducting_temperature_at_other_mu_star_K": {"0.10": 6.9, "0.16": 4.0}, "superconducting_temperature_anisotropic_K": 6.0, "superconducting_temperature_by_mcmillans_formula_K": 6.1, "superconducting_temperature_by_allen_and_dynes_formula_K": 6.4, "superconducting_gap_meV": 0.84, "gap_spread_percent": 71, "london_penetration_depth_nm": 77, "coherence_length_nm": 56, "sommerfeld_coefficient_with_phonon_enhancement_mJ_per_K2_per_mol_of_formula_units": 24, "states_of_both_spins_at_fermi_level_per_eV_per_atom": 0.44, "plasma_energy_eV": 3.4, "root_mean_square_fermi_speed_1e6_m_per_s": 0.41, "coupling_weighted_logarithmic_mean_phonon_energy_meV": 13, "coupling_weighted_root_mean_square_phonon_energy_meV": 21, "lambda_times_mean_square_phonon_energy_meV2": 370, "phonon_energy_below_which_half_of_lambda_lies_meV": 12, "highest_phonon_energy_meV": 54}, "structure": {"cell": {"a": 4.023, "b": 3.981, "c": 25.696}, "sites": [["Y", "2a", 0, 0, 0], ["Y", "2a", 0, 0, 0.3686], ["Y", "2b", 0.5, 0, 0.6833], ["Co", "2a", 0, 0, 0.1323], ["Co", "2b", 0.5, 0, 0.5453], ["Co", "2b", 0.5, 0, 0.8165], ["Si", "2a", 0, 0, 0.2156], ["Si", "2a", 0, 0, 0.5895], ["Si", "2a", 0, 0, 0.7774], ["Si", "2b", 0.5, 0, 0.0897], ["Si", "2b", 0.5, 0, 0.2771], ["Si", "2b", 0.5, 0, 0.4594], ["Si", "2b", 0.5, 0, 0.9046]], "relaxed_in": "r²SCAN", "starting_structure": "a calculated one, made by putting other elements into a structure from the Materials Project or the Crystallography Open Database and relaxing it with the learned potential PET-OMat"}, "ground_state": {"method": "r²SCAN", "program": "dft", "energy_above_hull_meV_per_atom": 10, "magnetic_order": "none"}, "notes_on_the_results": {"notes": ["The anisotropic transition temperature is from equations that let the gap vary over the Fermi surface, and follow the density of states away from the Fermi level. At a quarter of that temperature, the middle 90% of the states at the Fermi level have gaps of 0.60 to 1.24 meV, a spread of 71% of their mean.", "With an eighth of the points on the mesh for the Fermi surface, λ comes out within 1%, and the transition within 0.1 K. The full mesh's density of states is within 3% of the converged one. There were 2 runs, in which the phonons' mesh, the k-points and the Fermi surface's mesh stood for supercells of the following widths. At 12, 36 and 96 Å, the softest phonons depended much on their interpolation, and λ was 0.84. The run at 16, 32 and 97 Å gave this result. At q = (0, 0, 1), q = (0, 0.5, 0.5), q = (0.5, 0, 1) and q = (0.5, 0.5, 0.5) in the reciprocal axes of the cell that is given, where a distortion would double the primitive cell, the phonons are merely interpolated, so an instability there could be missed."]}, "run_times": {"this_property": ["r²SCAN single point (13 atoms, 60 k-points): 21 s on 4 vCPUs (Intel Xeon).", "r²SCAN single point (13 atoms, 560 k-points): 19 s on 16 vCPUs (Intel Xeon).", "r²SCAN relaxation (13 atoms, 200 k-points, 3 steps): 10 s on 16 vCPUs (AMD EPYC).", "r²SCAN DFPT electron–phonon coupling with its ground state, Boltzmann resistivity and Eliashberg equations, 2 runs (13 atoms): 61 min (243 k-points, 9-point q-mesh, 4,608-point fine k- and q-mesh) and 78 min (160 k-points, 20-point q-mesh, 4,320-point fine k- and q-mesh) on 60 vCPUs (Intel Xeon).", "Together these used 140 vCPU-hours."]}}